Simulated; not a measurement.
{"formula": "KLi2Cu2As2", "space_group": "R-3m", "property": "plasma frequency and Fermi velocity", "method": {"name": "r²SCAN", "program": "The DFT code and BoltzTraP2 26.3.1", "known_error": "In our tests on 28 metals, its plasma frequencies missed the measured ones by 13% in the median and were mostly too high, most of all in the magnets Fe and FeSn, at 1.7 and 2.6 times the measured."}, "notes": ["BoltzTraP2 interpolated the bands from 1456 irreducible k-points. The sums over the Fermi surface are at 300 K, without spin–orbit coupling. The plasma frequency is Drude's, unscreened. All electrons are taken to have one mean free path λ, which isn't calculated. Correlations that make electrons heavier are left out."], "caution": "Some of these results are doubtful; see the notes after them.", "structure": {"cell": {"a": 4.097, "c": 27.266}, "sites": [["K", "3a", 0, 0, 0], ["Li", "6c", 0, 0, 0.1404], ["Cu", "6c", 0, 0, 0.431], ["As", "6c", 0, 0, 0.2402]], "relaxed_in": "r²SCAN", "starting_structure": "a calculated one from the Alexandria database"}, "values": {"plasma_frequency_eV": 3.92, "rms_fermi_velocity_1e5_m_per_s": 8.3, "resistivity_times_mean_free_path_1e-16_ohm_m2": 27.0, "lowest_plasma_frequency_eV": 0.09, "highest_plasma_frequency_eV": 4.8, "resistivity_times_mean_free_path_along_best_axis_1e-16_ohm_m2": 18.0, "resistivity_times_mean_free_path_along_worst_axis_1e-16_ohm_m2": null}, "ground_state": {"method": "r²SCAN", "program": "dft", "energy_above_hull_meV_per_atom": 0, "magnetic_order": "none"}, "notes_on_the_results": {"notes": ["The plasma frequency is 4.80 eV in the ab plane and 0.09 along c, with a root mean square of 3.92. On their own k-mesh, these sums have 0.16 states per eV and atom at the Fermi level.", "The resistivity times λ is 18.0 × 10⁻¹⁶ Ω m² in the ab plane and 48000 along c, with a harmonic mean of 27.0. A product of over 999 isn't given as a value, since it is only rough, and the k-mesh's noise can make it far too low.", "A plasma frequency under 0.2 eV may be mostly the k-mesh's noise."]}, "run_times": {"this_property": ["r²SCAN single point with band energies (7 atoms, 432 k-points, bands at 80 k-points): 13 s on 4 vCPUs (Intel Xeon).", "r²SCAN single point with band energies, 6 runs (7 atoms, 432 k-points): from 5 s (bands at 512 k-points) to 29 s (bands at 1,456 k-points) on 16 vCPUs, summing to 68 s.", "BoltzTraP2, band interpolation and Boltzmann transport, 4 runs (7 atoms, 4 bands): from 5 s (80 irreducible k-points) to 14 s (1,456 irreducible k-points) on 4 vCPUs (AMD EPYC), summing to 31 s.", "Together these used 21 vCPU-minutes."]}}